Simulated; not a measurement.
{"material": "amorphous SiO₂/largely crystalline HfO₂ with an oxide layer of 75% Ti and 25% Sn", "family": "dipole layers between amorphous silica and largely crystalline hafnia", "design": {"dopant": "Sn", "codopant": "Ti", "share": 75}, "added_cations_1e14_per_cm2": {"Sn": 1.81, "Ti": 5.44}, "method": "Learned potentials made this structure. NEP89 quenched the two films, and PET-MAD relaxed them, and then, with every mass set to 25 u, melted the middle of the stack at 5000 K, held it at 3200 K for 4.5 ps, cooled it to 1400 K in 9 ps and then to 100 K, and relaxed it. r²SCAN at 500 eV (PAW, Γ point, dipole correction) then relaxed it for up to 12 steps, towards 0.12 eV/Å. Atoms tagged 0 stayed where the potentials put them, and those tagged 2 moved as one body. The undoped stacks' and crystalline oxides' values were calculated beforehand in the DFT code, with the same PAW files. A threshold shift is the vacuum step of a blank, which is the same stack with a layer of HfO₂, less this stack's.", "check_against_measurements": "This method missed its check: for six elements, differences between mean shifts were 0.32 V off, where 0.25 was allowed and predicting no change gives 0.44. That supports a large change's direction, and not its size. The other quantities are unchecked. No measured shift was compared for Sn. Measured with Ti alone, in other stacks: about +0.25 V for 1 nm of its oxide (Maeng et al., Applied Physics Letters 96, 082905, 2010).", "limits": "There is no silicon channel, gate metal or fixed charge, and the layer was put at the interface by hand. The potentials have no explicit long-range electrostatics. PET-MAD's energies favour large dipoles more than r²SCAN's do, so it probably exaggerates differences between layers. The slab's free faces can set its gap. The melt's height is fixed by an assumed volume for each oxide, which the added thickness mostly repeats.", "note": "This is one small glass. Its step scatters from glass to glass by 0.6 to 1.2 V, depending on the layer, so only the mean of many is a prediction. A state's shares are as the DFT code divides it among the atoms, and another division would give other shares.", "zero_of_the_shifts": "The blank only adds HfO₂ to HfO₂, which should shift nothing, yet its vacuum step lies 0.26 ± 0.05 V from that of the stack with no layer, for an unknown cause. So the zero of these shifts is unsure by about that much, and those from the blank were mostly more negative than the measured ones. This layer's mean shift is negative from the blank and positive from the stack with no layer, so the calculation doesn't show which way it moves a threshold.", "threshold_shift_of_all_cells_V": {"mean": -0.15, "standard_error": 0.065, "cells": 123, "mean_from_the_stack_with_no_layer": 0.126}, "left_out_of_the_mean_because": "the gap was under 0.2 eV", "r2SCAN": {"vacuum_step_hafnia_less_silica_eV": -0.934, "slab_gap_eV": 0.022, "highest_filled_state_shares": {"O": 0.93, "Si": 0.0, "Hf": 0.03, "Ti": 0.0, "Sn": 0.03}, "lowest_empty_state_shares": {"O": 0.9, "Si": 0.0, "Hf": 0.03, "Ti": 0.01, "Sn": 0.07}, "threshold_shift_V": -0.431, "largest_force_left_eV_per_angstrom": 0.088, "dopants": {"Sn": {"effective_coordination_number": 4.39, "oxygen_bond_angstrom": 2.091, "share_of_its_oxygens_on_Si": 0.22, "share_of_its_oxygens_on_Hf": 0.78}, "Ti": {"effective_coordination_number": 4.69, "oxygen_bond_angstrom": 1.909, "share_of_its_oxygens_on_Si": 0.35, "share_of_its_oxygens_on_Hf": 0.61}}, "Si_O_Si_bridges": 40, "oxygens_on_one_Si": 16, "O_O_bonds": 0}, "structure_from_the_learned_potentials": {"cell_angstrom": [10.5, 10.5, 29.0], "elements": "O O O O O Si Si O Si Si Si Si O O O O O O Si O O O Si O Si Si O Si Si O O O O O O Si O O O O Si O O O O Si Si Si O O O Si Si Si O O O O O O O Si O O O Si O O Si Si O O Hf O O O Hf Hf O O O O Hf O O Hf O O Hf O Hf O O O Hf O O O O O Hf Hf O O O O O O O Hf O O O O O O O Hf Hf Hf Hf O O O O O Hf O O Hf Hf O O Hf Hf O O Hf Hf O Hf Hf O O Ti O O Sn O O Ti Ti O O Sn O Ti Ti O O O O O O O Ti O O", "tags": "000111011101001011000011101100111010001100010100101011000010011110001111122112112121112111222211122221122222211211121122211122222212112112111221111111111111111111111111", "positions_angstrom": [[0.65, 7.372, 8.584], [7.923, 1.244, 8.813], [8.606, 9.774, 5.8], [2.928, 3.457, 13.569], [4.769, 8.165, 10.999], [8.091, 6.747, 9.884], [7.054, 9.508, 6.242], [5.296, 5.338, 11.03], [8.107, 2.819, 9.163], [5.378, 3.748, 10.673], [3.577, 5.791, 7.175], [5.573, 6.856, 11.595], [9.646, 9.429, 8.107], [1.666, 3.479, 5.248], [9.067, 8.002, 10.07], [0.365, 2.667, 7.346], [1.006, 1.375, 11.182], [4.407, 1.47, 14.332], [6.63, 6.561, 6.978], [2.725, 1.775, 6.869], [2.504, 6.864, 6.575], [7.392, 6.573, 8.422], [0.029, 8.014, 16.529], [0.758, 9.326, 10.391], [4.472, 2.834, 13.456], [6.426, 0.661, 8.55], [5.587, 0.189, 9.892], [9.515, 5.098, 11.771], [10.016, 9.482, 6.539], [9.395, 3.806, 5.475], [9.49, 2.714, 9.944], [8.979, 5.426, 10.247], [5.398, 10.178, 12.507], [0.58, 0.2, 6.356], [4.097, 9.024, 14.736], [1.262, 1.297, 7.359], [8.175, 3.65, 7.788], [7.003, 2.709, 5.549], [6.808, 3.325, 10.028], [4.149, 3.501, 9.654], [0.353, 3.848, 6.199], [1.536, 0.612, 8.788], [5.041, 6.431, 7.266], [3.189, 10.319, 10.842], [3.737, 4.37, 6.429], [0.205, 3.145, 17.644], [5.783, 1.675, 5.858], [3.136, 2.977, 5.864], [0.574, 4.425, 14.399], [4.432, 2.27, 5.131], [9.513, 1.066, 15.336], [7.929, 3.869, 6.201], [2.786, 4.396, 9.803], [1.689, 0.153, 10.333], [6.676, 9.743, 7.815], [6.801, 7.912, 6.073], [5.627, 1.62, 7.492], [6.175, 0.134, 5.416], [2.585, 5.116, 11.214], [0.434, 5.36, 6.816], [0.163, 8.031, 6.123], [10.331, 8.57, 9.303], [0.129, 3.858, 11.817], [5.016, 2.782, 11.931], [5.647, 6.676, 13.227], [0.928, 6.899, 7.029], [2.892, 5.455, 8.606], [7.207, 5.324, 6.091], [4.753, 9.834, 11.046], [0.43, 2.795, 10.632], [1.526, 3.399, 9.612], [8.185, 4.712, 12.585], [8.481, 7.114, 19.268], [1.503, 0.186, 21.856], [10.247, 8.291, 23.866], [4.765, 2.024, 18.25], [6.975, 5.116, 14.11], [3.25, 1.602, 22.34], [10.251, 1.266, 20.255], [2.345, 5.353, 18.602], [6.752, 0.233, 23.811], [2.427, 0.676, 15.844], [10.248, 6.851, 22.343], [6.682, 7.006, 20.198], [1.433, 2.855, 18.688], [6.675, 5.087, 17.329], [4.999, 7.966, 22.053], [10.469, 7.335, 17.973], [1.43, 6.985, 19.468], [10.464, 6.266, 12.368], [5.0, 9.439, 23.441], [8.511, 5.437, 21.857], [3.25, 0.233, 23.813], [8.496, 7.963, 22.055], [4.163, 6.929, 14.934], [1.301, 8.957, 19.594], [8.266, 4.011, 15.45], [6.746, 8.292, 23.869], [4.999, 2.717, 22.049], [6.751, 5.482, 23.812], [5.0, 4.188, 23.44], [1.519, 0.366, 19.637], [6.495, 3.104, 16.914], [10.252, 5.482, 23.816], [3.25, 5.484, 23.814], [3.25, 8.293, 23.867], [8.511, 0.186, 21.857], [1.502, 5.436, 21.857], [10.252, 0.231, 23.814], [3.306, 3.681, 18.587], [7.685, 0.662, 17.422], [8.5, 2.714, 22.054], [3.399, 7.21, 20.147], [8.377, 9.201, 18.902], [6.742, 1.355, 15.089], [1.499, 7.964, 22.056], [5.181, 0.056, 16.484], [1.752, 5.529, 12.948], [3.248, 6.853, 22.342], [6.747, 6.853, 22.343], [1.5, 9.438, 23.442], [3.219, 10.292, 18.509], [6.827, 7.289, 17.637], [3.227, 1.568, 20.253], [5.004, 0.19, 21.856], [10.252, 3.041, 23.864], [8.5, 9.437, 23.442], [6.748, 3.043, 23.866], [1.503, 2.714, 22.053], [1.502, 4.187, 23.442], [8.596, 0.711, 19.283], [3.252, 3.042, 23.866], [2.936, 6.985, 13.329], [4.915, 0.534, 19.589], [6.749, 1.604, 22.341], [5.08, 5.173, 18.518], [0.308, 0.399, 17.919], [8.503, 4.188, 23.441], [5.033, 7.254, 19.015], [6.815, 1.246, 20.093], [7.034, 9.263, 17.146], [10.251, 1.601, 22.34], [5.001, 5.438, 21.855], [5.609, 9.274, 18.793], [8.139, 1.984, 16.069], [7.079, 7.094, 11.079], [3.963, 7.683, 17.009], [3.311, 9.573, 16.65], [8.329, 6.42, 14.86], [8.264, 5.361, 18.404], [2.21, 3.74, 15.305], [5.464, 10.279, 14.366], [0.892, 2.566, 16.239], [6.788, 9.098, 15.04], [8.659, 8.39, 14.147], [0.229, 6.881, 15.39], [9.851, 5.224, 15.493], [0.644, 0.562, 16.198], [1.242, 9.065, 16.245], [9.244, 2.495, 17.924], [5.504, 3.752, 14.252], [0.014, 4.684, 17.105], [10.161, 6.678, 20.303], [5.757, 5.868, 15.666], [3.56, 3.308, 16.583], [5.148, 2.026, 16.374], [2.754, 5.44, 15.295], [9.098, 8.782, 16.242]]}, "structure_after_r2SCAN": {"cell_angstrom": [10.5, 10.5, 29.0], "elements": "O O O O O Si Si O Si Si Si Si O O O O O O Si O O O Si O Si Si O Si Si O O O O O O Si O O O O Si O O O O Si Si Si O O O Si Si Si O O O O O O O Si O O O Si O O Si Si O O Hf O O O Hf Hf O O O O Hf O O Hf O O Hf O Hf O O O Hf O O O O O Hf Hf O O O O O O O Hf O O O O O O O Hf Hf Hf Hf O O O O O Hf O O Hf Hf O O Hf Hf O O Hf Hf O Hf Hf O O Ti O O Sn O O Ti Ti O O Sn O Ti Ti O O O O O O O Ti O O", "tags": "000111011101001011000011101100111010001100010100101011000010011110001111122112112121112111222211122221122222211211121122211122222212112112111221111111111111111111111111", "positions_angstrom": [[0.65, 7.372, 8.584], [7.923, 1.244, 8.813], [8.606, 9.774, 5.8], [3.023, 3.939, 13.74], [4.747, 8.299, 11.017], [8.078, 6.803, 9.877], [7.054, 9.508, 6.242], [5.339, 5.496, 10.959], [8.101, 2.828, 9.167], [5.425, 3.889, 10.682], [3.577, 5.791, 7.175], [5.585, 7.003, 11.567], [9.646, 9.429, 8.107], [1.666, 3.479, 5.248], [9.095, 8.017, 10.068], [0.365, 2.667, 7.346], [0.962, 1.418, 11.2], [4.471, 1.811, 14.352], [6.63, 6.561, 6.978], [2.725, 1.775, 6.869], [2.504, 6.864, 6.575], [7.392, 6.573, 8.422], [0.098, 8.512, 16.549], [0.77, 9.353, 10.39], [4.521, 3.225, 13.556], [6.426, 0.661, 8.55], [5.585, 0.248, 9.9], [9.499, 5.196, 11.774], [10.016, 9.482, 6.539], [9.395, 3.806, 5.475], [9.483, 2.761, 9.96], [8.904, 5.452, 10.269], [5.346, 10.367, 12.524], [0.58, 0.2, 6.356], [4.106, 9.344, 14.8], [1.262, 1.297, 7.359], [8.175, 3.65, 7.788], [7.003, 2.709, 5.549], [6.831, 3.368, 10.061], [4.199, 3.536, 9.69], [0.353, 3.848, 6.199], [1.536, 0.612, 8.788], [5.041, 6.431, 7.266], [3.168, 10.425, 10.863], [3.737, 4.37, 6.429], [0.278, 3.658, 17.693], [5.783, 1.675, 5.858], [3.136, 2.977, 5.864], [0.692, 4.9, 14.452], [4.432, 2.27, 5.131], [9.589, 1.558, 15.399], [7.929, 3.869, 6.201], [2.819, 4.399, 9.795], [1.662, 0.206, 10.344], [6.676, 9.743, 7.815], [6.801, 7.912, 6.073], [5.627, 1.62, 7.492], [6.175, 0.134, 5.416], [2.654, 5.18, 11.177], [0.434, 5.36, 6.816], [0.163, 8.031, 6.123], [10.352, 8.585, 9.298], [0.128, 3.957, 11.83], [5.055, 3.086, 12.047], [5.648, 6.877, 13.204], [0.928, 6.899, 7.029], [2.892, 5.455, 8.606], [7.207, 5.324, 6.091], [4.727, 9.957, 11.058], [0.414, 2.854, 10.655], [1.544, 3.418, 9.65], [8.221, 4.866, 12.689], [8.56, 7.651, 19.316], [1.609, 0.861, 21.888], [10.353, 8.966, 23.898], [4.938, 2.398, 18.277], [7.011, 5.5, 14.134], [3.356, 2.277, 22.371], [10.335, 1.866, 20.299], [2.454, 5.747, 18.853], [6.858, 0.908, 23.843], [2.512, 1.159, 15.945], [10.354, 7.526, 22.374], [6.781, 7.582, 20.254], [1.517, 3.296, 18.718], [6.805, 5.568, 17.384], [5.105, 8.64, 22.084], [10.632, 7.84, 17.989], [1.571, 7.492, 19.463], [10.451, 6.414, 12.259], [5.106, 10.114, 23.473], [8.617, 6.112, 21.888], [3.356, 0.908, 23.844], [8.602, 8.638, 22.086], [4.17, 7.253, 15.034], [1.552, 9.564, 19.586], [8.311, 4.566, 15.6], [6.852, 8.966, 23.901], [5.105, 3.392, 22.081], [6.857, 6.157, 23.843], [5.106, 4.863, 23.472], [1.606, 1.056, 19.666], [6.568, 3.572, 17.012], [10.358, 6.157, 23.848], [3.356, 6.159, 23.846], [3.356, 8.968, 23.899], [8.617, 0.86, 21.888], [1.608, 6.111, 21.889], [10.358, 0.906, 23.846], [3.44, 4.081, 18.708], [7.74, 1.165, 17.475], [8.606, 3.389, 22.086], [3.499, 7.786, 20.199], [8.458, 9.728, 18.936], [6.824, 1.855, 15.174], [1.605, 8.639, 22.088], [5.247, 0.443, 16.475], [1.748, 5.702, 12.813], [3.354, 7.528, 22.373], [6.853, 7.528, 22.374], [1.606, 10.113, 23.474], [3.286, 10.876, 18.566], [6.904, 7.789, 17.677], [3.368, 2.279, 20.247], [5.11, 0.865, 21.888], [10.358, 3.716, 23.895], [8.606, 10.112, 23.473], [6.854, 3.718, 23.897], [1.609, 3.389, 22.084], [1.608, 4.862, 23.473], [8.702, 1.25, 19.299], [3.358, 3.717, 23.898], [2.934, 7.057, 13.457], [5.08, 1.02, 19.691], [6.855, 2.279, 22.372], [5.187, 5.645, 18.569], [0.336, 0.9, 17.986], [8.609, 4.863, 23.473], [5.116, 7.728, 19.044], [6.925, 1.806, 20.139], [7.102, 9.767, 17.182], [10.357, 2.276, 22.372], [5.107, 6.113, 21.887], [5.688, 9.791, 18.849], [8.214, 2.488, 16.134], [7.086, 7.254, 11.062], [3.971, 8.158, 17.167], [3.359, 10.031, 16.713], [8.402, 6.868, 14.727], [8.387, 5.89, 18.466], [2.308, 4.252, 15.501], [5.425, 10.6, 14.355], [0.963, 3.049, 16.306], [6.862, 9.55, 15.028], [8.685, 8.842, 14.194], [0.258, 7.389, 15.398], [9.944, 5.724, 15.497], [0.71, 1.059, 16.255], [1.287, 9.578, 16.271], [9.312, 3.03, 17.977], [5.564, 4.1, 14.398], [0.145, 5.19, 17.12], [10.293, 7.402, 20.344], [5.85, 6.326, 15.717], [3.664, 3.642, 16.684], [5.27, 2.448, 16.378], [2.863, 5.889, 15.791], [9.136, 9.23, 16.269]]}, "run_times": ["melt and quench of 2 cells with the learned potential PET-MAD, 64 runs (168 atoms): 2,200 to 5,316 s each on 4 vCPUs (AMD EPYC, Intel Xeon).", "r²SCAN relaxation, 128 runs (168 atoms): 105 to 1,274 s each on 16 vCPUs (AMD EPYC, Intel Xeon).", "HSE06 single point, 4 runs (168 atoms): 670 to 1,073 s each on 16 vCPUs (AMD EPYC, Intel Xeon)."]}